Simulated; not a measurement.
{"formula": "BaAgTe2Se4", "space_group": "I-42m", "property": "orbital make-up of the electronic states", "method": {"name": "r²SCAN+rVV10, with Löwdin's projections of the states", "program": "our DFT code", "known_error": "In our tests on 61 crystals, our DFT code and VASP agreed within 0.05 eV on a centre and 1 point on a share nine times in ten, but another choice of orbitals often changes a share by 10 to 60% of itself, and typically moves a centre by 0.1 eV, or by 0.3 for an early metal's d and 0.7 for a metal's p."}, "notes": ["Our DFT code projects the states on free atoms' orbitals, made orthogonal by Löwdin's method, and our own script averages over energy, so counts and shares are approximate.", "A shell's centre is the mean energy of the middle 80% of its filled states, over all its element's atoms, and its marks are the means around their 10% and 90% points. Its count includes its share of the bonds, so a formally empty shell has one too.", "Energies are from the Fermi level, and states are counted down to −12 eV, or −17 for Ba 5p, Te 5s, Te 5p and Se 4p. A shell may have gaps between its marks, so its centre is a mean and needn't be a level. Weight in a distant band can pull a mark far out, and the centre too.", "Densities of states are of both spins, and are converged to about 5%, except beside narrow peaks and in dips. Those at the Fermi level are averaged over about 0.1 eV, so beside a steep edge they take in its tail.", "The rest of the states lies in shells that aren't named, such as most elements' outer s, or in no orbital, as between the atoms. Most metals' empty p shells aren't projected on, so their neighbours' counts and shares take in part of that weight.", "The empty d shell of Ba is projected on for the shares, and not for the counts.", "The d shell of Ba is wide enough to take in part of the neighbours' states, so its weight at the Fermi level can be too high.", "These states are calculated without spin–orbit coupling, which would split Ba 5p, Se 4p and Te 5p."], "structure": {"cell": {"a": 7.525, "c": 7.996}, "sites": [["Ag", "2a", 0, 0, 0], ["Ba", "2b", 0, 0, 0.5], ["Te", "4d", 0, 0.5, 0.25], ["Se", "8i", 0.2117, 0.2117, 0.1723]], "relaxed_in": "r²SCAN+rVV10", "starting_structure": "a calculated one from the Alexandria database"}, "values": {"filled_shells": {"Ag 4d": {"electrons_per_atom": 9.8, "centre_eV": -3.55, "lower_mark_eV": -4.4, "upper_mark_eV": -1.6}, "Ba 5p": {"electrons_per_atom": 6.0, "centre_eV": -12.96, "lower_mark_eV": -13.7, "upper_mark_eV": -12.5}, "Te 5s": {"electrons_per_atom": 1.9, "centre_eV": -11.3, "lower_mark_eV": -14.2, "upper_mark_eV": -5.6}, "Te 5p": {"electrons_per_atom": 3.7, "centre_eV": -3.33, "lower_mark_eV": null, "upper_mark_eV": -0.5}, "Se 4p": {"electrons_per_atom": 4.7, "centre_eV": -2.65, "lower_mark_eV": -5.6, "upper_mark_eV": -0.8}}, "states_at_the_fermi_level_per_eV_per_atom": 0.41, "mean_states_per_eV_per_atom_in_ranges_from_the_fermi_level": {"−1.5 to 0 eV": 0.75, "−0.3 to 0 eV": 0.48, "0 to 0.3 eV": 0.29, "0 to 1.5 eV": 0.22}, "shares_at_the_fermi_level_percent": {"Se 4p": 44, "Te 5p": 43, "Te 5s": 3, "Ag 4d": 3, "Ba 5d": 1, "the rest": 5}, "states_at_the_fermi_level_per_eV_per_atom_of_its_element": {"Ag 4d": 0.1, "Ba 5d": 0.047, "Te 5s": 0.055, "Te 5p": 0.71, "Se 4p": 0.36}}, "ground_state": {"method": "r²SCAN+rVV10", "program": "our DFT code", "energy_above_hull_meV_per_atom": 53, "magnetic_order": "none"}, "notes_on_the_results": {"notes": ["Part of Te 5p lies far down, among the s bands, which pull its lower mark down to −8.0 eV, so that isn't given as a value.", "Within 1.5 eV of the Fermi level the density of states, per eV and atom and averaged over about 0.1 eV, is highest (1.12) at −1.25 eV. Within 1.5 eV of the Fermi level it is lowest (0.17) at +0.40 eV."]}, "run_times": {"this_property": ["Our DFT code, r²SCAN+rVV10 single point with density of states, 2 runs (8 atoms, 7×7×7 k-mesh, 13×13×13 k-mesh for the density of states): 55 to 56 s each on 16 vCPUs (Intel Xeon).", "Of these, the runs added for the analysis of the shells (methods run: r²SCAN+rVV10) used 15 vCPU-minutes.", "Of these, the runs added for the analysis of the Fermi level (methods run: r²SCAN+rVV10) used 15 vCPU-minutes.", "A calculation may also rest on runs that weren't added for it."]}}